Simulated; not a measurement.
{"title": "Co-reactant's ligand exchange, on AlN(10-10), with one NH₂ on each top Al and one H on each top N: first AlMe₃ monomer binds at N–H and loses Me as CH₄; and in this step NH₃ replaces the grafted group's Me with NH₂, releasing CH₄", "sort": "co-reactant's ligand exchange", "process": "Steps of this sort occur in a co-reactant's half-cycle of atomic layer deposition. These molecules and this surface are one of many combinations that were calculated for comparison, and need not be a working process.", "equation": "N–AlMe₂* + NH₃ → N–AlMe(NH₂)* + CH₄", "notation": "A star marks what is bound to the surface. The atoms before a grafted atom count the surface's hydrogens that its ligands have taken, and it may be bonded to more. Me is methyl.", "surface": "AlN(10-10), with one NH₂ on each top Al and one H on each top N, carrying the product of N–H* + AlMe₃ → N–AlMe₂* + CH₄. Its Al atom is bonded to one N and one NH₂ of the face's own", "molecules": ["AlMe₃, trimethylaluminium (TMA)", "NH₃, ammonia", "CH₄, methane"], "series": [{"series": "on several surfaces: first AlMe₃ monomer binds at X–H and loses Me as CH₄; and in this step NH₃ replaces the grafted group's Me with NH₂, releasing CH₄", "what_changes": "the surface", "here": "AlN(10-10), with one NH₂ on each top Al and one H on each top N"}, {"series": "on AlN(10-10), with one NH₂ on each top Al and one H on each top N: first AlL₃ binds at N–H and loses L as HL; and in this step NH₃ replaces the grafted group's L with NH₂, releasing HL", "what_changes": "the ligand L", "here": "Me"}, {"series": "on AlN(10-10), with one NH₂ on each top Al and one H on each top N: first a precursor of Al binds at N–H and loses Me as CH₄; and in this step NH₃ replaces the grafted group's Me with NH₂, releasing CH₄", "what_changes": "the rest of the precursor", "here": "AlMe₃ monomer"}, {"series": "on AlN(10-10), with one NH₂ on each top Al and one H on each top N: first AlMe₃ monomer binds at N–H and loses Me as CH₄; and in this step HY replaces the grafted group's Me with Y, releasing CH₄", "what_changes": "the molecule HY", "here": "NH₃"}, {"series": "on AlN(10-10), with one NH₂ on each top Al and one H on each top N: first AlMe₃ monomer binds at N–H and loses Me as CH₄; and in this step NH₃ replaces the grafted group's Me with NH₂, releasing CH₄, with or without a helper, whose own adsorption counts in energies from the gas", "what_changes": "the helping molecule", "here": "none"}], "method": {"slab": "The slab was cut from the bulk crystal, with 4 bilayers and the same ending on its back. That and the lowest 2 bilayers are held. The best arrangements from annealing with the learned potential PET-MAD-S were at most 0.01 eV lower in DFT. The cell has r²SCAN+rVV10's own lattice constants. For this record DFT relaxed all but the 72 held atoms of the slab's 152 (Al₄₉C₂H₄₁N₆₀), in a periodic cell of 10.56 by 9.95 Å at 118° (0.93 nm²) that is 30 Å high.", "dft": "Plane-wave PAW DFT in our DFT code, with a cutoff of 510 eV (around which the plane waves fade out), the Γ point alone, Gaussian smearing of 0.01 eV and a dipole correction. Each gas is one molecule in a box, at the same cutoff. Structures were converged on r²SCAN+rVV10's own forces, to 0.03 eV/Å unless a doubt says otherwise, by our optimiser, in which a learned potential only chooses the next point. Each energy is then a single point with a search for lower electronic states, magnetic ones included. The values in HSE06-D3(BJ), rev-vdW-DF2, RPBE and ωB97M-V are such single points on r²SCAN+rVV10's structures, and not those methods' own minima or saddles. RPBE has no dispersion term, so can put a state that dispersion binds, as it does a large adsorbed molecule, far too high.", "search": "Paths were searched with the potential PET-MAD (PET-MAD-S 1.6, learned from r²SCAN without spin), with D3(BJ) added. From 8 choices of reacting atoms it relaxed 220 poses with the bonds half made, tried to climb from 32 of them to saddles, and drove the bonds from 20 other starts, and found 18 paths, repeats included. The choices were of these sorts: at the grafted Al, with the molecule's hydrogen going straight to the Me; at the grafted Al, with the molecule's proton passed on by an NH₂ bonded to one Al; at the grafted Al, with the molecule's proton passed on by an NH₂ bonded to two Al. A second learned potential made 143 further searches for saddles and relaxed 200 poses of the adsorbed gas. The path that is given began as the second potential's proposal. 7 of the lowest paths were then tried in DFT. The record gives one that runs downhill from the gas if there is one, and otherwise the lowest, preferring those without side reactions. Each saddle has a negative curvature in DFT, and was followed down on both sides. A lower path, or another reaction altogether, may exist. Any barrier between the gas and the path's start wasn't searched for in DFT.", "zero_point_terms": "They are harmonic, from the vibrations of 17 atoms at and around the reacting bonds, with all the others held. Each is for r²SCAN+rVV10's own states, and needn't suit a method whose value is between others.", "warnings": "The optimiser's points go through the program's interface for dynamics, which can warn of a trajectory's energy whenever the search jumps to an unrelated structure. A real change of electronic state at a given structure shows against its single point, and is then listed as a doubt."}, "known_errors": ["This sort of step missed our check against measurements. Against 4 measured apparent activation energies, of silanes with silica's OH and of water with Al–CH₃, with zero-point terms added, r²SCAN+rVV10 was off by 0.27 eV on average (31% of their mean size), and too low in 2. On the same structures the error was 0.26 eV (30%) in HSE06-D3(BJ), 0.28 eV (33%) in rev-vdW-DF2, 0.48 eV (56%) in RPBE. Of 5 differences over 0.3 eV between those cases, r²SCAN+rVV10 had the right sign in 3, and was off by 0.45 eV (55%) on average. One reference was measured in supercritical CO₂, and one is our slope through two measured rates. No barrier of a metal precursor, or on a nitride, was checked. As a rough test of energies, one molecule's ligand exchanges in r²SCAN+rVV10 released this share of a whole cycle's measured heat, which includes the film's condensation: 72% for Al₂O₃.", "In 97 random steps of this kind, searched with one potential, a second search with twice the tries found a path more than 0.1 eV lower, or one with no barrier, in 16, where barriers averaged 0.9 eV. Three slower ones hadn't ended, and neither search can find a mechanism that wasn't among its routes.", "On our structures, mostly of non-metals, VASP's single points repeated 133 of r²SCAN+rVV10's barriers to 0.008 eV on average (1% of their mean size), and 159 reaction energies to 0.012 eV (1%). A finer k-mesh moved such values by under 0.01 eV on average (under 1%), and by 0.17 eV at most.", "Energies are electronic ones, extrapolated to no smearing, with no zero-point, thermal or entropy terms and no spin–orbit coupling. They hold for this slab and coverage, and the slab's size wasn't varied for this case."], "doubts": ["Some of these results are doubtful; see the notes after them."], "reacting_bonds": {"site_and_mechanism": "at the grafted Al, with the molecule's hydrogen going straight to the Me", "bonds_to_form": ["H154–C149", "Al144–N153"], "bonds_to_break": ["N153–H154", "Al144–C149"]}, "outcome": "One saddle was found on the path.", "values": [{"quantity": "barrier", "definition": "The energy of the saddle less that of the adsorbed complex. The path itself starts 0.47 eV above the latter, and no barrier between those two was calculated.", "eV": {"r²SCAN+rVV10": 1.6, "HSE06-D3(BJ)": 1.72, "rev-vdW-DF2": 1.54, "RPBE": 1.15, "ωB97M-V": 1.82}, "agreement": "The slab's 4 methods with dispersion span 0.28 eV, or 18% of r²SCAN+rVV10's value.", "zero_point_term_to_add_eV": {"r²SCAN+rVV10": -0.13}}, {"quantity": "saddle's energy from the gas", "definition": "The energy of the saddle less that of the reactants apart. It's negative where the saddle lies below the gas's level.", "eV": {"r²SCAN+rVV10": 1.21, "HSE06-D3(BJ)": 1.34, "rev-vdW-DF2": 1.2, "RPBE": 1.17, "ωB97M-V": 1.44}, "agreement": "The slab's 4 methods with dispersion agree on the sign, and span 0.24 eV, or 20% of r²SCAN+rVV10's value. RPBE, without dispersion, has the same sign as r²SCAN+rVV10.", "zero_point_term_to_add_eV": {"r²SCAN+rVV10": -0.06}}, {"quantity": "reverse barrier", "definition": "The energy of the saddle less that of the path's end.", "eV": {"r²SCAN+rVV10": 1.94, "HSE06-D3(BJ)": 1.97, "rev-vdW-DF2": 1.91, "RPBE": 1.99, "ωB97M-V": 2.09}, "agreement": "The slab's 4 methods with dispersion span 0.18 eV, or 9% of r²SCAN+rVV10's value.", "zero_point_term_to_add_eV": {"r²SCAN+rVV10": -0.09}}, {"quantity": "adsorption energy", "definition": "The energy of the adsorbed complex less that of the reactants apart. It's negative where the gas binds, before it reacts. Only places near the reacting sites were searched.", "eV": {"r²SCAN+rVV10": -0.39, "HSE06-D3(BJ)": -0.38, "rev-vdW-DF2": -0.34, "RPBE": 0.02, "ωB97M-V": -0.38}, "agreement": "The slab's 4 methods with dispersion agree on the sign, and span 0.05 eV, or 13% of r²SCAN+rVV10's value.", "zero_point_term_to_add_eV": {"r²SCAN+rVV10": 0.07}}, {"quantity": "reaction energy", "definition": "The energy of the products apart less that of the reactants apart. It's negative where the step releases energy. The surface after was relaxed from this path's end, and may not be in its lowest form.", "eV": {"r²SCAN+rVV10": -0.51, "HSE06-D3(BJ)": -0.41, "rev-vdW-DF2": -0.53, "RPBE": -0.96, "ωB97M-V": -0.43}, "agreement": "The slab's 4 methods with dispersion agree on the sign, and span 0.12 eV, or 24% of r²SCAN+rVV10's value. RPBE, without dispersion, has the same sign as r²SCAN+rVV10.", "zero_point_term_to_add_eV": {"r²SCAN+rVV10": -0.01}}, {"quantity": "reaction energy to the lowest product found", "definition": "The same equation's energy, to the lowest product of a separate search over sites and conformers, which a learned potential proposed and DFT relaxed. No path to that product was calculated. This case's series take this value. Its route or site, before it relaxed: at the grafted Al, with the molecule's proton passed on by an NH₂ bonded to one Al. In it N109 is bonded to H111, H154 and Al89; Al144 is bonded to N153, N94, N103 and C145; N153 is bonded to H155, H156 and Al144; H154 is bonded to N109.", "eV": {"r²SCAN+rVV10": -1.16, "HSE06-D3(BJ)": -1.1, "rev-vdW-DF2": -1.11, "RPBE": -1.06, "ωB97M-V": -1.1}, "agreement": "The slab's 4 methods with dispersion agree on the sign, and span 0.06 eV, or 5% of r²SCAN+rVV10's value. RPBE, without dispersion, has the same sign as r²SCAN+rVV10."}, {"quantity": "reaction energy before anything leaves", "definition": "The energy of the path's end less that of the reactants apart.", "eV": {"r²SCAN+rVV10": -0.73, "HSE06-D3(BJ)": -0.63, "rev-vdW-DF2": -0.71, "RPBE": -0.82, "ωB97M-V": -0.65}, "agreement": "The slab's 4 methods with dispersion agree on the sign, and span 0.10 eV, or 14% of r²SCAN+rVV10's value. RPBE, without dispersion, has the same sign as r²SCAN+rVV10.", "zero_point_term_to_add_eV": {"r²SCAN+rVV10": 0.04}}, {"quantity": "desorption energy of what leaves", "definition": "The energy of the products apart less that of the path's end. It includes the surface's relaxation afterwards, and no barrier to it was searched for.", "eV": {"r²SCAN+rVV10": 0.22, "HSE06-D3(BJ)": 0.23, "rev-vdW-DF2": 0.18, "RPBE": -0.14, "ωB97M-V": 0.23}, "agreement": "The slab's 4 methods with dispersion agree on the sign, and span 0.05 eV, or 23% of r²SCAN+rVV10's value. RPBE, without dispersion, has the opposite sign to r²SCAN+rVV10.", "zero_point_term_to_add_eV": {"r²SCAN+rVV10": -0.05}}], "rate_constants": {"about": "log₁₀ of rates in s⁻¹ over one saddle at one site, by harmonic transition-state theory. Each takes its method's energies, and r²SCAN+rVV10's quantum vibrations of the atoms that the zero-point terms cover, with those under 50 cm⁻¹ raised to that. The spread is that of the methods with dispersion. It isn't the whole error, since tunnelling, other paths, anharmonic motion and the other atoms' entropy are left out. None is given where a barrier is too low for the theory, or from a molecule that the method binds by under 3kT. They haven't been checked against measurements, and aren't rates of growth or etching.", "tables": [{"of": "From the gas over the saddle. It's for a free site and an ideal gas at 1 Torr, and holds while adsorbed molecules mostly desorb again. None is given where they would mostly fill the site.", "rates": [{"celsius": 100, "log10_per_second": {"r²SCAN+rVV10": -12.5, "HSE06-D3(BJ)": -14.3, "rev-vdW-DF2": -12.4, "RPBE": -12.0, "ωB97M-V": -15.7}, "spread_in_decades": 3.3}, {"celsius": 200, "log10_per_second": {"r²SCAN+rVV10": -9.2, "HSE06-D3(BJ)": -10.6, "rev-vdW-DF2": -9.1, "RPBE": -8.8, "ωB97M-V": -11.7}, "spread_in_decades": 2.6}, {"celsius": 300, "log10_per_second": {"r²SCAN+rVV10": -7.0, "HSE06-D3(BJ)": -8.2, "rev-vdW-DF2": -7.0, "RPBE": -6.7, "ωB97M-V": -9.1}, "spread_in_decades": 2.1}, {"celsius": 400, "log10_per_second": {"r²SCAN+rVV10": -5.5, "HSE06-D3(BJ)": -6.5, "rev-vdW-DF2": -5.4, "RPBE": -5.2, "ωB97M-V": -7.3}, "spread_in_decades": 1.9}]}, {"of": "From the adsorbed complex over the saddle. The molecule can desorb instead, so this doesn't rank gases by how readily they react.", "rates": [{"celsius": 100, "log10_per_second": {"r²SCAN+rVV10": -7.1, "HSE06-D3(BJ)": -8.8, "rev-vdW-DF2": -6.3, "RPBE": null, "ωB97M-V": -10.1}, "spread_in_decades": 3.8}, {"celsius": 200, "log10_per_second": {"r²SCAN+rVV10": -2.9, "HSE06-D3(BJ)": -4.2, "rev-vdW-DF2": -2.3, "RPBE": null, "ωB97M-V": -5.3}, "spread_in_decades": 3.0}, {"celsius": 300, "log10_per_second": {"r²SCAN+rVV10": -0.2, "HSE06-D3(BJ)": -1.3, "rev-vdW-DF2": 0.3, "RPBE": null, "ωB97M-V": -2.1}, "spread_in_decades": 2.4}, {"celsius": 400, "log10_per_second": {"r²SCAN+rVV10": 1.7, "HSE06-D3(BJ)": 0.8, "rev-vdW-DF2": 2.2, "RPBE": null, "ωB97M-V": 0.1}, "spread_in_decades": 2.1}]}, {"of": "Backwards from the path's end over the saddle. The molecule can desorb instead, so this doesn't rank gases by how readily they react.", "rates": [{"celsius": 100, "log10_per_second": {"r²SCAN+rVV10": -13.3, "HSE06-D3(BJ)": -13.7, "rev-vdW-DF2": -12.9, "RPBE": null, "ωB97M-V": -15.3}, "spread_in_decades": 2.4}, {"celsius": 200, "log10_per_second": {"r²SCAN+rVV10": -8.1, "HSE06-D3(BJ)": -8.4, "rev-vdW-DF2": -7.8, "RPBE": null, "ωB97M-V": -9.7}, "spread_in_decades": 1.9}, {"celsius": 300, "log10_per_second": {"r²SCAN+rVV10": -4.7, "HSE06-D3(BJ)": -5.0, "rev-vdW-DF2": null, "RPBE": null, "ωB97M-V": -6.0}}, {"celsius": 400, "log10_per_second": {"r²SCAN+rVV10": null, "HSE06-D3(BJ)": -2.6, "rev-vdW-DF2": null, "RPBE": null, "ωB97M-V": -3.5}}]}]}, "states": {"about": "All of these are r²SCAN+rVV10's, unless a key names another method. An atom's number is its place in the cell, and a bonded neighbour is any atom within about 1.3 times the sum of the covalent radii, which at a saddle can be a mere contact. Energies count from the surface before the step, with any arriving gas far away. An imaginary wavenumber is from DFT's curvature along a direction that the optimiser's model gave, so its size is a lower limit. Stiff vibrations are the harmonic ones above 1300 cm⁻¹, of the atoms around the reacting bonds alone. A slab's gap and edges are those of the whole thin slab at its k-points, surface states and underside included, so they aren't the material's own. Where a molecule has no bound empty level, its LUMO is a state of its box. The dipole is the whole cell's, and is positive where its positive end is on top.", "in_order": [{"state": "the surface before the step", "is": "a minimum", "lengths_Å": {"Al144–C149": 2.0}, "bonded_neighbours_Å": {"Al144": "N94 1.94, N103 1.95, C149 2.00, C145 2.00", "C149": "H151 1.09, H150 1.10, H152 1.10, Al144 2.00"}, "bader_charges_e": {"Al144": 2.44, "C149": -0.67}, "gap_eV": {"r²SCAN+rVV10": 4.18, "HSE06-D3(BJ)": 4.95}, "band_edges_from_the_vacuum_eV": {"r²SCAN+rVV10": {"highest_filled": -5.53, "lowest_empty": -1.35}, "HSE06-D3(BJ)": {"highest_filled": -6.18, "lowest_empty": -1.23}}, "dipole_e_Å": -0.13}, {"state": "the arriving gas", "is": "a molecule of NH₃", "lengths_Å": {"N153–H154": 1.01}, "stiff_vibrations_per_cm": [1669, 1671, 3472, 3592, 3593], "bonded_neighbours_Å": {"N153": "H155 1.01, H154 1.01, H156 1.01", "H154": "N153 1.01"}, "bader_charges_e": {"N153": -1.05, "H154": 0.35}, "homo_lumo_gap_eV": {"r²SCAN+rVV10": 6.23, "HSE06-D3(BJ)": 6.76}}, {"state": "the adsorbed complex", "is": "a minimum off the path, the lowest that was found with the gas whole, which may lie at another site", "energy_eV": -0.39, "lengths_Å": {"N153–H154": 1.02, "N153–H99": 2.16, "H154–N100": 2.37}, "bonded_neighbours_Å": {"H99": "N97 1.02", "N100": "H102 1.01, H101 1.02, Al86 1.85", "N153": "H155 1.01, H156 1.01, H154 1.02", "H154": "N153 1.02"}, "bader_charges_e": {"H99": 0.39, "N100": -1.54, "N153": -1.11, "H154": 0.39, "sum over the atoms from the gas": 0.0}, "gap_eV": {"r²SCAN+rVV10": 4.14, "HSE06-D3(BJ)": 4.92}, "dipole_e_Å": -0.02}, {"state": "the path's start", "is": "a minimum", "energy_eV": 0.09, "lengths_Å": {"H154–C149": 3.51, "Al144–N153": 1.97, "N153–H154": 1.02, "Al144–C149": 1.97}, "other_bonds_since_the_reactants": "N94–Al144 parted"}, {"state": "the saddle", "is": "a saddle", "energy_eV": 1.21, "lengths_Å": {"H154–C149": 1.5, "Al144–N153": 1.93, "N153–H154": 1.23, "Al144–C149": 2.37}, "angles_deg": {"N153–H154–C149": 156, "Al144–C149–H154": 53, "H154–N153–Al144": 70, "C149–Al144–N153": 76}, "imaginary_wavenumber_per_cm": 1192, "bonded_neighbours_Å": {"Al144": "H154 1.89, N103 1.91, N153 1.93, N97 2.10, C145 1.97, C149 2.37", "C149": "H151 1.10, H150 1.10, H152 1.10, Al144 2.37", "N153": "H156 1.01, H155 1.02, H154 1.23, Al144 1.93", "H154": "N153 1.23, Al144 1.89"}, "bader_charges_e": {"Al144": 2.48, "C149": -0.5, "N153": -1.43, "H154": 0.4}, "gap_eV": {"r²SCAN+rVV10": 3.57, "HSE06-D3(BJ)": 4.29}, "dipole_e_Å": -0.13, "other_bonds_since_the_reactants": "N97–Al144 formed, and N94–Al144 parted"}, {"state": "the path's end", "is": "a minimum", "energy_eV": -0.73, "lengths_Å": {"H154–C149": 1.09, "Al144–N153": 1.8, "N153–H154": 4.78, "Al144–C149": 4.59}, "bonded_neighbours_Å": {"Al144": "N153 1.80, N103 1.92, N97 1.96, C145 1.96", "C149": "H151 1.09, H150 1.09, H154 1.09, H152 1.09", "N153": "H156 1.01, H155 1.02, Al144 1.80", "H154": "C149 1.09"}, "bader_charges_e": {"Al144": 2.48, "C149": -0.02, "N153": -1.58, "H154": -0.01}, "gap_eV": {"r²SCAN+rVV10": 3.84, "HSE06-D3(BJ)": 4.59}, "dipole_e_Å": -0.04, "other_bonds_since_the_reactants": "N97–Al144 formed, and N94–Al144 parted"}, {"state": "the surface after the step", "is": "a minimum", "lengths_Å": {"Al144–N153": 1.8}, "bonded_neighbours_Å": {"Al144": "N153 1.80, N103 1.92, N97 1.96, C145 1.96", "N153": "H156 1.01, H155 1.01, Al144 1.80"}, "bader_charges_e": {"Al144": 2.48, "N153": -1.58}, "gap_eV": {"r²SCAN+rVV10": 3.73, "HSE06-D3(BJ)": 4.47}, "band_edges_from_the_vacuum_eV": {"r²SCAN+rVV10": {"highest_filled": -5.37, "lowest_empty": -1.64}, "HSE06-D3(BJ)": {"highest_filled": -5.96, "lowest_empty": -1.49}}, "dipole_e_Å": -0.09, "other_bonds_since_the_reactants": "N97–Al144 formed, and N94–Al144 parted"}, {"state": "the leaving gas", "is": "a molecule of CH₄", "lengths_Å": {"H154–C149": 1.09}, "bonded_neighbours_Å": {"C149": "H154 1.09, H150 1.09, H152 1.09, H151 1.09", "H154": "C149 1.09"}, "bader_charges_e": {"C149": 0.02, "H154": -0.01}, "homo_lumo_gap_eV": {"r²SCAN+rVV10": 9.74, "HSE06-D3(BJ)": 10.18}}]}, "structures": {"about": "Positions in Å of the reacting groups and the atoms that hold them, with the vacuum along +z. The slab is periodic in its plane, so two bonded atoms may be printed a cell apart. The minima and saddles are r²SCAN+rVV10's.", "the path's start": "N97 -1.83 7.09 19.33; N103 1.07 8.39 19.35; Al144 0.43 9.13 21.01; C145 0.26 7.72 22.37; C149 1.37 10.79 21.50; H150 0.79 11.32 22.27; H151 2.36 10.64 21.94; H152 1.48 11.52 20.68; N153 -1.39 9.73 20.58; H154 -1.99 9.79 21.39; H155 -1.46 10.64 20.09; H156 -1.77 8.95 19.99", "the saddle": "N97 -1.76 7.11 19.36; N103 0.91 8.16 19.26; Al144 -0.46 8.20 20.59; C145 -0.51 6.86 22.03; C149 0.84 9.79 21.77; H150 0.70 10.13 22.80; H151 1.63 9.03 21.83; H152 1.24 10.64 21.20; N153 -1.63 9.72 20.76; H154 -0.62 9.88 21.44; H155 -1.63 10.54 20.14; H156 -2.56 9.65 21.17", "the path's end": "N97 -1.87 6.97 19.35; N103 0.79 8.22 19.30; Al144 -0.71 8.08 20.48; C145 -0.29 7.01 22.07; C149 3.46 12.73 21.57; H150 3.25 13.78 21.75; H151 3.94 12.30 22.45; H152 4.14 12.62 20.72; N153 -1.49 9.68 20.72; H154 2.52 12.19 21.38; H155 -1.31 10.55 20.22; H156 -1.84 9.93 21.64"}, "notes_on_the_results": {"doubts": ["The path's start lies 0.47 eV above the adsorbed complex. No path up to it was converged, so a higher saddle may lie there. Or a much easier way may start from that complex."]}, "run_times": ["search for the lowest product with the learned potential PET-MAD and D3(BJ), 2 runs (156 to 157 atoms): 572 to 617 s each on 16 vCPUs (AMD EPYC).", "first guesses at the step's saddles with the learned potential PET-MAD and D3(BJ), 2 runs (156 to 157 atoms): 407 to 606 s each on 16 vCPUs (AMD EPYC, Intel Xeon).", "relaxations with a learned potential, and not DFT, 3 runs (151 to 156 atoms): 60 to 90 s each on one shared H100.", "checks of the proposed structures with the learned potential PET-MAD and D3(BJ), 3 runs (156 to 157 atoms): 44 to 1,752 s each on 8 vCPUs (AMD EPYC).", "r²SCAN+rVV10 relaxation in our DFT code, with the learned potential PET-MAD choosing the steps, 16 runs (144 to 156 atoms): 26 to 258 s each on 16 vCPUs (AMD EPYC).", "r²SCAN+rVV10 single point in our DFT code, with a search for lower electronic states, 19 runs (144 to 156 atoms): 31 to 78 s each on 16 vCPUs (AMD EPYC).", "r²SCAN+rVV10 relaxation of a molecule in our DFT code, with the learned potential PET-MAD choosing the steps, 4 runs (4 to 13 atoms): 14 to 29 s each on 8 vCPUs (AMD EPYC).", "r²SCAN+rVV10 single point of a molecule in our DFT code, with a search for lower electronic states, 4 runs (4 to 13 atoms): 14 to 33 s each on 8 vCPUs (AMD EPYC).", "search for the step's paths with the learned potential PET-MAD and D3(BJ) (156 atoms): 8,280 s on 16 vCPUs (Intel Xeon).", "searches for saddles and their ends with a learned potential, and not DFT, 3 runs (156 atoms): 23 to 546 s each on one shared H100.", "turning groups about their bonds, with no energies: 5 s on 4 vCPUs (AMD EPYC).", "r²SCAN+rVV10 search for saddles and their ends in our DFT code, with the learned potential PET-MAD choosing the steps (156 atoms): 1,297 s on 16 vCPUs (AMD EPYC).", "rev-vdW-DF2 single point in our DFT code, with a search for lower electronic states, 2 runs (151 to 152 atoms): 37 to 54 s each on 16 vCPUs (AMD EPYC).", "RPBE single point in our DFT code, with a search for lower electronic states, 2 runs (151 to 152 atoms): 24 to 31 s each on 16 vCPUs (AMD EPYC).", "HSE06-D3(BJ) single point in our DFT code, with a search for lower electronic states, 2 runs (151 to 152 atoms): 14 to 15 s each on one H200.", "ωB97M-V single point in our DFT code, with a search for lower electronic states, 2 runs (151 to 152 atoms): 22 to 24 s each on one H200.", "rev-vdW-DF2 single point of a molecule in our DFT code, with a search for lower electronic states, 2 runs (4 to 5 atoms): 11 to 18 s each on 8 vCPUs (AMD EPYC).", "RPBE single point of a molecule in our DFT code, with a search for lower electronic states, 2 runs (4 to 5 atoms): 7 to 9 s each on 8 vCPUs (AMD EPYC).", "HSE06-D3(BJ) single point of a molecule in our DFT code, with a search for lower electronic states, 2 runs (4 to 5 atoms): 15 to 19 s each on 8 vCPUs (AMD EPYC).", "ωB97M-V single point of a molecule in our DFT code, with a search for lower electronic states, 2 runs (4 to 5 atoms): 38 to 41 s each on 8 vCPUs (AMD EPYC).", "rev-vdW-DF2 single points on 4 structures in our DFT code, with a search for lower electronic states (156 atoms): 161 s on 16 vCPUs (AMD EPYC).", "RPBE single points on 4 structures in our DFT code, with a search for lower electronic states (156 atoms): 111 s on 16 vCPUs (AMD EPYC).", "HSE06-D3(BJ) single points on 4 structures in our DFT code, with a search for lower electronic states (156 atoms): 63 s on one H200.", "ωB97M-V single points on 4 structures in our DFT code, with a search for lower electronic states (156 atoms): 82 s on one H200.", "r²SCAN+rVV10 force constants by finite differences in our DFT code, 5 runs (151 to 156 atoms): 388 to 678 s each on 16 vCPUs (AMD EPYC).", "r²SCAN+rVV10 force constants by finite differences in our DFT code, 2 runs (4 to 5 atoms): 47 to 97 s each on 8 vCPUs (AMD EPYC)."]}